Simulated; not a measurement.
{"property": "capture of carriers at a defect's level", "host": "wurtzite GaN", "formula": "GaN", "space_group": "P6_3mc", "defect": "Zn on a site of Ga next to an interstitial F", "symbol": "Zn_Ga–F_i", "level": "(0/-1)", "series": ["Capture at the levels of Zn_Ga–F_i in wurtzite GaN", "Capture at the (0/-1) level of Zn_Ga in wurtzite GaN, alone and with a neighbouring defect", "Capture at the (0/-1) level of F_i in wurtzite GaN, alone and with a neighbouring defect"], "method": "Every value is calculated by DFT, and not measured, in our plane-wave PAW DFT code. Each is under its method's name: the screened hybrid HSE06; DD-r²SCAN, which is r²SCAN with a share of 1/ε∞ = 0.184 of unscreened exact exchange; the middle-range hybrid HISS; or plain r²SCAN, whose gap is too narrow. The cell has 156 sites, on r²SCAN's lattice, with one mean-value k-point and smooth cutoffs centred on 510 eV (HSE06 and HISS) and 570 eV (DD-r²SCAN and r²SCAN). Each charge's start came from a search of many sites, shapes and spins in r²SCAN and HSE06, on an earlier build. HSE06 relaxed those starts. To find two states that a downhill path joins, one charge's structure is then given the other charge and relaxed. Each method relaxed both states at those spins, and followed each along the line through the minima, with closed shells kept unpolarised. Lower electronic states were searched for at both minima's structures, and not at the other points. The points take a looser SCF tolerance than the default, which moved a test's energy by under 0.2 meV. Where the carrier leaves its orbital on the defect, the difference of the two curves is extended as a straight line. Levels have Kumagai and Oba's correction (Phys. Rev. B 89, 195205), and count from that method's own band edges. The ions beyond the cell are added, as a second vibration that a point charge displaces, to the relaxation energies, Huang–Rhys factors, light, barriers and cross-sections. Cross-sections follow Alkauskas, Yan and Van de Walle (Phys. Rev. B 90, 075202), on each method's anharmonic curves. All take HSE06's electron–phonon coupling with the bands within 26 meV of the edge, uncorrected for the cell's charge, and a point charge's Sommerfeld factor at HSE06's harmonic mean mass. That analysis is by our own code. There is no spin–orbit coupling, dispersion term, vibrational entropy or narrowing of the gap by vibrations.", "lab_check": {"result": "This kind missed most of the marks that were set before it was compared with measurements. Only its levels passed. The figures are HSE06's, mostly for Si, Ge and GaN, and no gate oxide or silicon nitride was checked.", "levels": "Passed in HSE06 and DD-r²SCAN, and missed in the other two. 55 of 57 were found, and missed by 0.13 eV on average (10% of the gap), and by up to 0.67. DD-r²SCAN's missed by 0.13, HISS's by 0.18 and r²SCAN's by 0.28. Differences within a host missed by 0.14 eV, which is 90% of their mean size, though those over 0.2 eV had the right sign in 93% of pairs. The only three in oxides (Ga₂O₃ and ZnO) were all about 0.4 eV too shallow (34 to 71% of their depth). HSE06's gaps of GaN and AlN are 8% too narrow, and the other hybrids' 5 to 16% too wide. Oxides' gaps may be further off.", "relaxation_energies": "Missed. 20 were too large by 0.17 eV on average (53% of the measured mean), as an offset and not a factor, and the other hybrids' were larger still. In GaN about 0.07 eV of that comes from how the measured ones are defined. Changes within a host were good to 28%, and those over 0.1 eV had the right sign in 96% of pairs. Ten phonon energies were 37% too low, largely as they leave out the ions beyond the cell.", "light": "Missed. All 16 energies were too low, by 0.45 eV on average (17%; DD-r²SCAN's missed by 12% and HISS's by 11%) and by up to 1.3 in ZnO, though changes over 0.2 eV within a host all had the right sign. Ten widths in GaN were within 11% on average, but their order was unreliable.", "cross_sections": "Missed badly. 30 of 44 got a value. The 16 that release under three times their relaxation energy were off by a median factor of 10, and by up to 10⁵. The other 14 were off by a median factor of about 6,000, and by up to 10¹⁰ or more, nearly all too low, as were all 7 at attractive centres.", "barriers": "Missed. The cross-sections' own had a value for only 11, which missed by 0.02 eV on average, or as much as their size. Of the 16 classical barriers on the curves, 8 were under 0.1 eV, and the rest were 0.12 to 2.3 eV. So a high barrier or a small cross-section here doesn't show that the real capture is slow."}, "known_error": "A random sample, of 69 levels of 25 defects, was repeated in HSE06 in a cell about twice as large, at one k-point. In gaps over 2 eV the levels moved by 0.3% of the gap on average, the relaxation energies by 1.5% of their mean and the barriers by 5% of theirs. In narrower gaps those were 1.3%, 7% and 27%, the last mostly in a few cases. Cross-sections typically moved under twofold, but at worst by over 10⁵ (in Ge). By the later, fuller set of those repeats, about one in nine distances between the minima, and one in seven Huang–Rhys factors, moved by 10% or more. Searching 26 crossings in all coordinates changed their barriers by about 20% of their mean, and lowered 5 by over 0.1 eV. In a small cell, VASP's HSE06 repeated 172 sums of the two relaxation energies to 0.3% of their mean in the wider gaps, and to 0.5% in the narrower. In one more it ended in another electronic state, and was 55% higher. A barrier that rests on an extended curve is rough. Searching 61 defects again, with three times the random moves, found a lower state at 7 of their 183 stable charges (4%).", "definitions": "Q is the mass-weighted distance along the straight line from the higher charge's minimum (x = 0) to the lower's (x = 1). A charge's relaxation energy is its energy at the other's structure above its own minimum. Its phonon energy is from the cell's curvature along Q about that minimum, and its Huang–Rhys factor counts the phonons in its relaxation. A barrier on the curves is the least classical energy at which the two states meet, with the carrier at its band's edge. Tunnelling or a crossing off the line can make a real activation energy far lower, and a repulsive centre's field adds to it. Marcus's is (released − λ)²/4λ, for the mean relaxation energy λ, where the two are within twofold. A capture is inverted if it releases more than the final charge's relaxation energy. Light's energies are vertical ones, between the level and that band's edge. They're given where they lie in the gap and both charges keep the carrier on the defect, and don't show that it glows. A width is at half height, for a Gaussian. It takes one vibration along the line for all those in the cell, and so is narrower than they would give wherever soft and stiff ones both take part. A cross-section is for direct capture by many phonons alone, into one final structure, and is the coefficient over √(3kT/m), with the density-of-states mass. It leaves out capture through excited or hydrogen-like states, other vibrations, Auger capture and light, so a real one can be far larger. The carrier is taken to be in its band, though many oxides trap holes by themselves. A host's atom between the sites, with an empty site beside it, has sometimes just swung aside by about 1 Å, with its bonds whole. A small v is a vacancy.", "notes_with_values_in_HSE06_unless_they_name_another_method": ["Some of these results are doubtful; see the notes after them."], "band_gap_eV": {"HSE06": 3.21, "DD-r²SCAN": 3.69, "HISS": 4.06, "r²SCAN": 2.36}, "level_above_valence_band_eV": {"HSE06": 1.28, "DD-r²SCAN": 1.25, "HISS": 1.57, "r²SCAN": 0.52}, "distance_between_the_minima_u½Å": {"HSE06": 5.47, "DD-r²SCAN": 5.47, "HISS": 5.49, "r²SCAN": 5.42}, "longest_move_of_an_atom_Å": {"HSE06": 0.92, "DD-r²SCAN": 0.94, "HISS": 0.96, "r²SCAN": 0.91}, "part_of_each_relaxation_energy_from_ions_beyond_the_cell_eV": 0.14, "states": [{"charge": 0, "net_spin_μB": 0, "structure_in_HSE06": "One Zn lies 0.75 Å from a 4-fold site of Ga, with 4 N at 1.94 to 2.49 Å, 1 F at 1.95 Å and 1 Ga at 2.69 Å. One F lies 0.99 Å from a 4-fold site of N, with 1 N at 1.46 Å and 1 Zn at 1.95 Å. Those two atoms are 1.95 Å apart.", "relaxation_is_a_rough_one_from_an_extended_curve_in": "r²SCAN", "relaxation_energy_eV": {"HSE06": 1.82, "DD-r²SCAN": 1.75, "HISS": 2.32, "r²SCAN": 1.07}, "phonon_energy_meV": {"HSE06": 35, "DD-r²SCAN": 34, "HISS": 38, "r²SCAN": 30}, "Huang_Rhys_factor": {"HSE06": 50.0, "DD-r²SCAN": 48.0, "HISS": 59.0, "r²SCAN": 33.0}}, {"charge": -1, "net_spin_μB": 1, "structure_in_HSE06": "One Zn lies 0.42 Å from a 4-fold site of Ga, with 3 N at 1.95 to 2.02 Å and 1 F at 1.96 Å. One F lies between the sites, with 1 Zn at 1.96 Å, 6 N at 2.19 to 2.73 Å and 5 Ga at 2.20 to 2.79 Å. Those two atoms are 1.96 Å apart. Only an atom's twelve nearest neighbours are counted, and others may be as near as the last.", "relaxation_is_a_rough_one_from_an_extended_curve_in": "HSE06, DD-r²SCAN, HISS and r²SCAN", "relaxation_energy_eV": {"HSE06": 3.85, "DD-r²SCAN": 3.91, "HISS": 4.36, "r²SCAN": 3.35}, "phonon_energy_meV": {"HSE06": 32, "DD-r²SCAN": 32, "HISS": 34, "r²SCAN": 30}, "Huang_Rhys_factor": {"HSE06": 120.0, "DD-r²SCAN": 120.0, "HISS": 130.0, "r²SCAN": 110.0}}], "electron_capture": {"reaction": "Zn_Ga–F_i(0) + e⁻ → Zn_Ga–F_i(-1)", "centre": "neutral", "energy_released_eV": {"HSE06": 1.93, "DD-r²SCAN": 2.44, "HISS": 2.49, "r²SCAN": 1.84}, "Marcus's_barrier_eV": {"HISS": 0.05}, "no_cross_section": "No usable electron–phonon coupling was obtained."}, "hole_capture": {"reaction": "Zn_Ga–F_i(-1) + h⁺ → Zn_Ga–F_i(0)", "centre": "attractive", "energy_released_eV": {"HSE06": 1.28, "DD-r²SCAN": 1.25, "HISS": 1.57, "r²SCAN": 0.52}, "Marcus's_barrier_eV": {"HISS": 0.24}, "no_cross_section": "No usable electron–phonon coupling was obtained."}, "agreement_between_methods": {"the_level_lies": {"in the gap's lower half": "HSE06, DD-r²SCAN, HISS and r²SCAN"}, "the_lower_barrier_on_the_curves_is": {"the hole's": "HSE06", "neither, within 0.05 eV or both too high": "DD-r²SCAN and HISS", "the electron's": "r²SCAN"}, "the_electron's_capture_is": {"not inverted": "HSE06, DD-r²SCAN, HISS and r²SCAN"}, "the_hole's_capture_is": {"not inverted": "HSE06, DD-r²SCAN, HISS and r²SCAN"}, "range_of_λ_among_the_hybrids_as_percent_of_its_mean": 17}, "atoms_in_HSE06": {"orbital_that_takes_the_carrier": "By Löwdin's projections at x = 0.5 and one k-point, which can make like atoms differ, it has 59% on N1 (mostly p), 19% on F1 (mostly p) and 7% on N7 (mostly p), and 3% on the half of the atoms that is furthest from the defect.", "bonds_and_near_distances_that_change_most_Å_from_0_to_-1": ["N1–F1 1.456 → 2.191", "Ga6–F1 2.934 → 2.204", "Ga5–F1 2.932 → 2.203", "Ga3–Zn1 2.685 → 2.877", "Ga4–N1 1.968 → 1.889", "Ga7–N6 1.950 → 1.898"], "columns": "atom | place at x = 0, in Å from the defect's middle | move to x = 1, in Å | moments at x = 0 and 1, in μB | Bader charges likewise", "nearest_atoms": ["Zn1 | 0.25 -0.14 -0.93 | -0.04 0.02 0.33 | 0.00 0.01 | 1.17 1.18", "F1 | -0.25 0.14 0.93 | -0.78 0.45 -0.20 | 0.00 0.07 | -0.52 -0.83", "N1 | 0.19 -0.11 2.30 | 0.10 -0.06 0.01 | 0.00 0.71 | -0.84 -1.24", "N2 | 1.93 -1.11 -0.92 | -0.04 0.02 0.06 | 0.00 0.01 | -1.68 -1.67", "N3 | -1.48 -1.11 -0.97 | 0.00 -0.05 -0.01 | 0.00 0.00 | -1.66 -1.67", "N4 | 0.23 1.85 -0.96 | 0.04 0.02 -0.01 | 0.00 0.00 | -1.66 -1.67", "Ga1 | -1.50 -1.12 2.57 | 0.06 0.07 -0.11 | 0.00 0.02 | 1.71 1.72", "Ga2 | 0.23 1.86 2.57 | -0.03 -0.09 -0.11 | 0.00 0.02 | 1.71 1.72", "N5 | 0.22 -0.12 -3.42 | 0.00 0.00 -0.01 | 0.00 0.00 | -1.70 -1.70", "Ga3 | 1.88 -1.08 -2.86 | -0.05 0.03 0.06 | 0.00 0.00 | 1.68 1.68", "N6 | -2.96 -0.14 1.78 | -0.09 -0.01 0.04 | 0.00 0.00 | -1.67 -1.66", "Ga4 | 1.89 -1.08 2.46 | 0.04 -0.02 -0.01 | 0.00 0.03 | 1.69 1.69", "Ga5 | -1.34 2.62 -0.20 | 0.01 -0.03 0.03 | 0.00 0.00 | 1.70 1.74", "Ga6 | -2.94 -0.15 -0.20 | 0.04 0.01 0.04 | 0.00 0.00 | 1.70 1.74", "N7 | 1.81 -1.04 4.40 | 0.03 -0.02 0.01 | 0.00 0.07 | -1.68 -1.67", "Ga7 | -4.57 -1.04 2.40 | -0.03 -0.02 0.03 | 0.00 0.00 | 1.68 1.68"]}, "curves_in_HSE06": {"columns": "x | Q in u½Å | the cell's energy in eV above its own minimum, of Zn_Ga–F_i(0) | of Zn_Ga–F_i(-1). Brackets mark a point that the curve leaves out, as one charge's electrons are changing their state there or before it, and a dash one that wasn't obtained.", "points": ["-0.89 | -4.88 | 2.288 | (5.019)", "-0.57 | -3.10 | 1.306 | (4.048)", "-0.36 | -1.95 | 0.584 | (3.332)", "-0.18 | -1.01 | 0.160 | (2.913)", "0.00 | 0.00 | 0.000 | (2.756)", "0.12 | 0.68 | 0.067 | (2.763)", "0.25 | 1.37 | 0.247 | 2.048", "0.38 | 2.05 | 0.502 | 1.385", "0.50 | 2.74 | 0.794 | 0.865", "0.62 | 3.42 | 1.084 | 0.480", "0.75 | 4.11 | 1.341 | 0.213", "0.88 | 4.79 | 1.538 | 0.054", "1.00 | 5.47 | 1.676 | 0.000", "1.20 | 6.58 | (1.898) | 0.151", "1.40 | 7.67 | (2.308) | 0.622", "1.59 | 8.70 | (3.006) | 1.426", "1.77 | 9.72 | (4.078) | 2.626"]}, "host_crystal": {"primitive_cell_Å": ["3.1839 0.0000 0.0000", "-1.5920 2.7574 0.0000", "0.0000 0.0000 5.1846"], "supercell_matrix": [[3, -1, 1], [-2, -3, 2], [1, -2, -2]], "nearest_image_Å": 12.6, "means_over_directions_in_r²SCAN": {"optical_permittivity": 5.43, "static_permittivity": 9.95, "mean_longitudinal_optical_phonon_meV": 91}, "masses_of_one_band_and_valley_in_HSE06": {"electron": {"density_of_states": 0.2, "harmonic_mean": 0.2}, "hole": {"density_of_states": 1.4, "harmonic_mean": 0.51}}}, "notes_on_the_results": {"notes_with_values_in_HSE06_unless_they_name_another_method": ["This Zn_Ga–F_i(0) lies 0.03 eV above the lowest that was found at that charge. The level between the two charges' lowest states is at 1.31 eV from the valence band's edge.", "At the other charge's structure Zn_Ga–F_i(0) has a lower electronic state than the one whose values are given: by 0.65 eV in HSE06 (net spin 2 μB), 0.82 eV in DD-r²SCAN (net spin 2 μB) and 0.95 eV in HISS (net spin 2 μB).", "When the lowest Zn_Ga–F_i(0) was given an electron, a carrier stayed spread over the cell as it relaxed.", "In HSE06, DD-r²SCAN, HISS and r²SCAN an atom moves by over 0.6 Å, so one straight vibration describes the change only roughly."]}, "run_times": ["HSE06 relaxation and search for lower electronic states in our DFT code, 4 runs (157 atoms): 24 to 41 s each on one H100.", "HSE06 in our DFT code: both charges' relaxations, the points of both curves, and the searches for lower electronic states (157 atoms): 257 s on one H100.", "HSE06 relaxation of the perfect supercell, and band edges in the primitive cell, in our DFT code (156 atoms): 16 s on one H200.", "DD-r²SCAN in our DFT code: both charges' relaxations, the points of both curves, and the searches for lower electronic states (157 atoms): 309 s on one H100.", "DD-r²SCAN relaxation of the perfect supercell, and band edges in the primitive cell, in our DFT code (156 atoms): 23 s on one H200.", "HISS in our DFT code: both charges' relaxations, the points of both curves, and the searches for lower electronic states (157 atoms): 302 s on one H100.", "HISS relaxation of the perfect supercell, and band edges in the primitive cell, in our DFT code (156 atoms): 27 s on one H200.", "r²SCAN in our DFT code: both charges' relaxations, the points of both curves, and the searches for lower electronic states (157 atoms): 1,286 s on 32 vCPUs (Intel Xeon 6975P-C).", "r²SCAN relaxation of the perfect supercell, and band edges in the primitive cell, in our DFT code (156 atoms): 24 s on 32 vCPUs (AMD EPYC)."]}